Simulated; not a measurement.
{"formula": "C18H14Cl2CoN2", "space_group": "P2/c", "property": "electric field gradients and quadrupole couplings", "method": {"name": "r²SCAN+rVV10", "program": "dft", "known_error": "In our tests on 74 crystals, none a known magnet or with a U, 83 quadrupole couplings lay typically 10% from the measured ones, but small ones can be far off, and in four salts with nearly degenerate d orbitals Fe's Mössbauer splittings were mostly 1.6 to 3 times too large."}, "notes": ["The gradients are for atoms at rest. Vzz is the tensor's principal value of largest size. A coupling is the size of eQVzz/h, for the isotope's tabulated quadrupole moment Q (Stone, IAEA, INDC(NDS)-0833, 2021). A site's number counts its element's sites in the structure's order.", "The gradients are those of the magnetic state, whose order, uneven filling of the orbitals or slight distortion can give a site a gradient or an asymmetry that the structure's symmetry forbids. Where it makes a site's atoms differ, the largest is given. An NQR line leaves out the hyperfine field of that order, which would split it.", "Our tests had no ²H, and no ¹⁴N in a molecule. Where water or a CH₃, NH₃ or NH₄ group turns, a measured coupling is an average, and can be far smaller.", "The remaining notes are on the crystal's structure and ground state.", "Without a U, the gap in r²SCAN+rVV10 of a compound with moments on an open d shell can be several times too narrow.", "r²SCAN+rVV10 can choose the wrong magnetic order, or give one to a crystal that really has none."], "caution": "Some of these results are doubtful; see the notes after them.", "structure": {"cell": {"a": 7.439, "b": 7.004, "c": 16.288, "beta": 117.58}, "sites": [["N", "4g", 0.1415, 0.0179, 0.3629], ["H", "4g", 0.0654, 0.359, 0.4078], ["H", "4g", 0.1581, 0.4682, 0.5671], ["H", "4g", 0.165, 0.1972, 0.7823], ["H", "4g", 0.3274, 0.2541, 0.6997], ["H", "4g", 0.3419, 0.4226, 0.9086], ["H", "4g", 0.4139, 0.0805, 0.1753], ["H", "4g", 0.4268, 0.3235, 0.0723], ["Co", "2e", 0, 0.1884, 0.25], ["C", "4g", 0.1417, 0.2642, 0.4665], ["C", "4g", 0.1893, 0.0775, 0.4511], ["C", "4g", 0.1921, 0.3239, 0.5549], ["C", "4g", 0.2, 0.1554, 0.8522], ["C", "4g", 0.2897, 0.2008, 0.6312], ["C", "4g", 0.2918, 0.0464, 0.0284], ["C", "4g", 0.302, 0.2843, 0.9249], ["C", "4g", 0.3387, 0.0184, 0.6182], ["C", "4g", 0.3468, 0.2303, 0.0131], ["Cl", "4g", 0.2517, 0.3688, 0.254]], "relaxed_in": "r²SCAN+rVV10", "starting_structure": "a measured one from the Crystallography Open Database"}, "values": {"sites": {"N": {"Vzz_1e21_V_per_m2": -5.49, "asymmetry": 0.09, "isotope": "14N", "quadrupole_coupling_size_MHz": 2.71, "highest_NQR_line_MHz": 2.09}, "H1": {"Vzz_1e21_V_per_m2": 2.79, "asymmetry": 0.09, "isotope": "2H", "quadrupole_coupling_size_MHz": 0.193, "highest_NQR_line_MHz": 0.149}, "H2": {"Vzz_1e21_V_per_m2": 2.86, "asymmetry": 0.04, "isotope": "2H", "quadrupole_coupling_size_MHz": 0.198, "highest_NQR_line_MHz": 0.15}, "H3": {"Vzz_1e21_V_per_m2": 2.79, "asymmetry": 0.07, "isotope": "2H", "quadrupole_coupling_size_MHz": 0.193, "highest_NQR_line_MHz": 0.148}, "H4": {"Vzz_1e21_V_per_m2": 2.87, "asymmetry": 0.04, "isotope": "2H", "quadrupole_coupling_size_MHz": 0.198, "highest_NQR_line_MHz": 0.151}, "H5": {"Vzz_1e21_V_per_m2": 2.85, "asymmetry": 0.05, "isotope": "2H", "quadrupole_coupling_size_MHz": 0.197, "highest_NQR_line_MHz": 0.15}, "H6": {"Vzz_1e21_V_per_m2": 2.81, "asymmetry": 0.08, "isotope": "2H", "quadrupole_coupling_size_MHz": 0.194, "highest_NQR_line_MHz": 0.149}, "H7": {"Vzz_1e21_V_per_m2": 2.75, "asymmetry": 0.05, "isotope": "2H", "quadrupole_coupling_size_MHz": 0.19, "highest_NQR_line_MHz": 0.145}, "Co": {"Vzz_1e21_V_per_m2": 4.42, "asymmetry": 0.99, "isotope": "59Co", "quadrupole_coupling_size_MHz": 44.9, "highest_NQR_line_MHz": 8.61}, "C1": {"Vzz_1e21_V_per_m2": 2.76, "asymmetry": 0.31}, "C2": {"Vzz_1e21_V_per_m2": -2.62, "asymmetry": 0.69}, "C3": {"Vzz_1e21_V_per_m2": 3.4, "asymmetry": 0.07}, "C4": {"Vzz_1e21_V_per_m2": 3.22, "asymmetry": 0.7}, "C5": {"Vzz_1e21_V_per_m2": 3.15, "asymmetry": 0.14}, "C6": {"Vzz_1e21_V_per_m2": 2.8, "asymmetry": 0.2}, "C7": {"Vzz_1e21_V_per_m2": 2.9, "asymmetry": 0.24}, "C8": {"Vzz_1e21_V_per_m2": 3.17, "asymmetry": 0.28}, "C9": {"Vzz_1e21_V_per_m2": 4.12, "asymmetry": 0.15}, "Cl": {"Vzz_1e21_V_per_m2": 9.38, "asymmetry": 0.1, "Vzz_axis": "towards a neighbouring Co", "isotope": "35Cl", "quadrupole_coupling_size_MHz": 18.5, "highest_NQR_line_MHz": 9.28}}}, "ground_state": {"method": "r²SCAN+rVV10", "program": "dft", "energy_above_hull_meV_per_atom": 187, "magnetic_order": "antiferromagnetic"}, "notes_on_the_results": {"notes": ["Among the atoms of Cl, Vzz lies along 2 different directions.", "By Löwdin's projections, Cl's p orbital along the axis of Vzz holds 1.78 electrons, and the two across it 1.93 each on average. These counts move charge from anions to cations, so they compare only between sites with like neighbours, and to about 0.03 electron. In our tests an imbalance of under 0.2 electron followed the gradient poorly.", "Where the asymmetry is near 1, Vzz's sign and axis say little.", "The remaining notes are on the crystal's structure and ground state.", "Its volume ends 6% smaller than in the measured structure from which it began. The calculation leaves out thermal and zero-point expansion.", "The spins lie 7.0 Å or more apart and hardly couple, so they would be paramagnetic at all but the lowest temperatures."]}, "run_times": {"this_property": ["r²SCAN+rVV10 single point with electric field gradients (148 atoms, 32 k-points, spin-polarised): 5.1 min on 16 vCPUs (Intel Xeon).", "r²SCAN+rVV10 single point (148 atoms, 32 k-points, spin-polarised): 4.4 min on 16 vCPUs (AMD EPYC).", "Together these used 2.5 vCPU-hours."]}}